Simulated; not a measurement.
{"formula": "CaNi(AsO4)(OH)", "space_group": "P2_12_12_1", "property": "band gap", "method": {"name": "HSE06, without phonons or spin–orbit coupling", "program": "dft", "known_error": "In our tests on 44 magnetic insulators of 3d metals, HSE06 missed the measured gap, mostly an edge of absorption, by 0.7 eV on average, and was usually too wide."}, "notes": ["Excitations within a partly filled d shell can absorb light far below this gap.", "Coordinates of k are in the reciprocal axes of the conventional cell.", "The remaining notes are on the crystal's structure and ground state.", "r²SCAN+U can choose the wrong magnetic order, or give one to a crystal that really has none."], "structure": {"cell": {"a": 5.914, "b": 7.431, "c": 8.917}, "sites": [["Ca", "4a", 0.0252, 0.1307, 0.1705], ["Ni", "4a", 0.2444, 0.2576, 0.504], ["H", "4a", 0.0134, 0.9894, 0.4794], ["As", "4a", 0.0168, 0.6174, 0.6823], ["O", "4a", 0.0029, 0.1025, 0.4246], ["O", "4a", 0.0102, 0.938, 0.937], ["O", "4a", 0.0891, 0.7861, 0.5645], ["O", "4a", 0.2322, 0.1461, 0.726], ["O", "4a", 0.2435, 0.6022, 0.7984]], "relaxed_in": "r²SCAN+U (U = 2.4 eV on Ni)", "starting_structure": "a calculated one from the Materials Project"}, "values": {"band_gap_eV": 4.26, "gap_type": "direct", "valence_top_at": "Γ", "conduction_bottom_at": "Γ", "least_direct_gap_eV": 4.26, "sizes_of_the_largest_moments_within_atomic_spheres_μB": {"Ni": 1.7}}, "ground_state": {"method": "r²SCAN+U", "program": "dft", "energy_above_hull_meV_per_atom": 0, "band_gap_eV": 3.13, "magnetic_order": "antiferromagnetic"}, "notes_on_the_results": {"notes": ["The valence bands are as high at the zone-boundary point k = (0, 0, 0.5), to within 0.01 eV."]}, "run_times": {"this_property": ["HSE06 single point with band energies (36 atoms, 16 k-points, bands at 2 k-points, spin-polarised): 2.0 min on 16 vCPUs (AMD EPYC)."]}}